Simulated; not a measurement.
{"material": "amorphous SiO₂/largely crystalline HfO₂ with an oxide layer of 75% Ce and 25% Ga", "family": "dipole layers between amorphous silica and largely crystalline hafnia", "design": {"dopant": "Ce", "codopant": "Ga", "share": 25}, "added_cations_1e14_per_cm2": {"Ce": 5.44, "Ga": 1.81}, "method": "Learned potentials made this structure. NEP89 quenched the two films, and PET-MAD relaxed them, and then, with every mass set to 25 u, melted the middle of the stack at 5000 K, held it at 3200 K for 4.5 ps, cooled it to 1400 K in 9 ps and then to 100 K, and relaxed it. r²SCAN at 500 eV (PAW, Γ point, dipole correction) then relaxed it for up to 12 steps, towards 0.12 eV/Å. Atoms tagged 0 stayed where the potentials put them, and those tagged 2 moved as one body. The undoped stacks' and crystalline oxides' values were calculated beforehand in the DFT code, with the same PAW files. A threshold shift is the vacuum step of a blank, which is the same stack with a layer of HfO₂, less this stack's.", "check_against_measurements": "This method missed its check: for six elements, differences between mean shifts were 0.32 V off, where 0.25 was allowed and predicting no change gives 0.44. That supports a large change's direction, and not its size. The other quantities are unchecked. No measured shift was compared for Ce. No measured shift was compared for Ga.", "limits": "There is no silicon channel, gate metal or fixed charge, and the layer was put at the interface by hand. The potentials have no explicit long-range electrostatics. PET-MAD's energies favour large dipoles more than r²SCAN's do, so it probably exaggerates differences between layers. The slab's free faces can set its gap. The melt's height is fixed by an assumed volume for each oxide, which the added thickness mostly repeats.", "note": "This is one small glass. Its step scatters from glass to glass by 0.6 to 1.2 V, depending on the layer, so only the mean of many is a prediction. A state's shares are as the DFT code divides it among the atoms, and another division would give other shares.", "zero_of_the_shifts": "The blank only adds HfO₂ to HfO₂, which should shift nothing, yet its vacuum step lies 0.26 ± 0.05 V from that of the stack with no layer, for an unknown cause. So the zero of these shifts is unsure by about that much, and those from the blank were mostly more negative than the measured ones.", "threshold_shift_of_all_cells_V": {"mean": -0.463, "standard_error": 0.065, "cells": 123, "mean_from_the_stack_with_no_layer": -0.201}, "r2SCAN": {"vacuum_step_hafnia_less_silica_eV": -0.237, "slab_gap_eV": 0.97, "highest_filled_state_shares": {"O": 0.95, "Si": 0.0, "Hf": 0.04, "Ce": 0.0, "Ga": 0.0}, "lowest_empty_state_shares": {"O": 0.03, "Si": 0.0, "Hf": 0.0, "Ce": 0.97, "Ga": 0.0}, "threshold_shift_V": -0.31, "largest_force_left_eV_per_angstrom": 0.049, "dopants": {"Ce": {"effective_coordination_number": 4.69, "oxygen_bond_angstrom": 2.219, "share_of_its_oxygens_on_Si": 0.46, "share_of_its_oxygens_on_Hf": 0.5}, "Ga": {"effective_coordination_number": 3.89, "oxygen_bond_angstrom": 1.852, "share_of_its_oxygens_on_Si": 0.5, "share_of_its_oxygens_on_Hf": 0.25}}, "Si_O_Si_bridges": 40, "oxygens_on_one_Si": 16, "O_O_bonds": 0}, "structure_from_the_learned_potentials": {"cell_angstrom": [10.5, 10.5, 29.0], "elements": "O O Si Si O O O O O Si O O O Si Si Si O O Si O Si O O Si O Si O Si O O O O O O O Si Si O Si O Si Si Si O O O Si Si O Si O O O O Si O O Si O O O O O O Si O O O O O Si O Hf O O O O Hf Hf Hf O O O O O Hf O Hf O Hf O O O O Hf Hf O O Hf O O O Hf Hf Hf O O O O Hf O O Hf O O Hf Hf O O O O O O O O Hf O Hf O O O O Hf O O O Hf Hf O Hf O O Hf O O O O O O Ce Ce Ga O Ce O O Ce O O O Ga O Ce O O Ce O", "tags": "01011100010100111110101100111011011000000010000101000001101110110101001122121222111121212111222212121112122211222112112212211112111212212221121211111111111111111111111", "positions_angstrom": [[4.548, 9.423, 6.181], [9.841, 3.564, 9.267], [1.286, 8.733, 8.79], [0.576, 0.882, 9.769], [2.572, 9.51, 12.355], [3.896, 0.265, 10.375], [8.358, 1.677, 8.351], [8.595, 7.397, 7.644], [8.01, 4.345, 7.456], [4.594, 6.647, 10.16], [7.079, 8.586, 5.691], [9.561, 0.59, 10.354], [4.397, 6.359, 8.568], [4.321, 5.8, 7.071], [7.509, 5.803, 10.884], [3.889, 9.455, 11.411], [8.847, 8.655, 9.914], [2.356, 3.935, 15.389], [0.252, 3.546, 10.649], [0.946, 1.65, 8.333], [9.322, 7.351, 9.09], [2.76, 8.645, 8.102], [5.99, 1.5, 9.623], [6.288, 4.279, 14.771], [8.089, 6.135, 5.465], [7.242, 4.876, 6.112], [6.186, 6.666, 10.466], [4.325, 1.674, 9.686], [5.06, 8.536, 15.223], [6.336, 0.711, 5.209], [7.167, 4.202, 10.877], [3.918, 8.078, 10.516], [6.229, 2.314, 7.248], [8.067, 6.412, 12.294], [5.9, 5.713, 15.333], [0.662, 1.818, 6.722], [0.393, 9.435, 6.115], [3.767, 2.085, 8.183], [6.037, 2.273, 5.651], [2.039, 2.406, 6.146], [8.977, 3.139, 7.92], [6.831, 1.205, 8.249], [1.423, 8.37, 16.465], [0.237, 0.528, 5.816], [6.647, 10.227, 7.628], [4.456, 2.57, 5.51], [3.451, 2.866, 6.765], [8.913, 9.754, 11.112], [1.895, 8.942, 5.673], [3.057, 4.132, 11.296], [9.952, 2.892, 6.637], [6.951, 3.549, 5.139], [3.434, 4.455, 7.048], [9.718, 8.455, 5.522], [8.378, 7.651, 6.057], [3.924, 2.927, 10.608], [0.977, 2.059, 10.807], [3.227, 8.516, 6.528], [9.812, 9.154, 12.317], [1.587, 4.474, 10.637], [5.163, 9.342, 12.411], [3.613, 6.975, 6.201], [4.953, 3.527, 14.232], [3.907, 5.492, 11.073], [6.135, 9.835, 6.13], [8.74, 6.05, 9.822], [0.512, 7.299, 8.966], [7.554, 10.327, 11.739], [0.296, 9.447, 7.728], [5.799, 5.492, 6.505], [3.351, 3.193, 14.305], [1.297, 9.91, 9.922], [1.646, 0.154, 22.331], [5.481, 8.909, 21.852], [9.512, 9.29, 17.934], [0.278, 0.158, 23.804], [4.333, 8.573, 17.799], [9.484, 1.904, 23.432], [1.646, 7.154, 22.33], [9.484, 8.903, 23.434], [7.562, 7.831, 15.688], [9.431, 4.083, 19.475], [4.216, 0.294, 19.768], [4.224, 7.217, 20.037], [5.526, 7.157, 23.81], [8.754, 7.536, 17.33], [8.338, 0.154, 23.86], [5.728, 5.684, 19.644], [2.758, 1.904, 22.048], [0.326, 5.527, 19.691], [10.466, 8.069, 15.837], [2.268, 6.973, 16.288], [0.279, 7.157, 23.805], [8.338, 3.655, 23.858], [4.231, 8.903, 23.435], [6.895, 7.155, 22.336], [6.715, 7.262, 20.271], [0.231, 5.41, 21.847], [2.629, 1.626, 19.35], [8.006, 1.905, 22.048], [0.365, 0.836, 14.332], [9.382, 0.142, 19.936], [5.757, 7.231, 16.671], [1.646, 3.655, 22.331], [5.361, 8.979, 19.666], [8.338, 7.154, 23.861], [5.527, 0.156, 23.809], [8.007, 5.406, 22.047], [6.895, 8.723, 18.073], [5.745, 1.883, 19.618], [8.009, 8.904, 22.048], [5.527, 3.656, 23.81], [4.23, 5.404, 23.436], [1.616, 5.425, 18.194], [1.345, 3.405, 20.25], [4.231, 1.903, 23.437], [7.981, 0.099, 18.309], [4.611, 5.923, 17.914], [0.232, 8.909, 21.848], [5.48, 5.409, 21.853], [0.673, 1.755, 18.344], [0.278, 3.656, 23.803], [3.086, 3.655, 23.858], [1.542, 8.61, 18.089], [2.961, 1.189, 17.401], [10.012, 2.099, 19.901], [6.523, 3.83, 20.114], [6.896, 0.154, 22.337], [4.109, 2.937, 19.357], [7.188, 5.979, 17.935], [2.827, 3.693, 12.83], [3.086, 0.154, 23.859], [2.93, 7.006, 18.502], [0.231, 1.909, 21.846], [2.76, 8.905, 22.044], [1.496, 0.113, 20.257], [9.482, 5.404, 23.433], [6.895, 3.655, 22.336], [5.48, 1.91, 21.852], [0.876, 5.288, 15.965], [7.474, 4.22, 13.647], [3.085, 7.154, 23.858], [0.172, 9.017, 19.654], [2.758, 5.405, 22.046], [10.358, 3.484, 16.34], [8.712, 1.052, 16.631], [5.961, 0.909, 17.744], [2.102, 9.635, 15.697], [8.23, 1.716, 13.612], [0.926, 9.542, 13.658], [1.099, 1.749, 16.132], [9.068, 5.148, 13.204], [10.447, 5.53, 14.259], [7.722, 2.352, 11.85], [9.658, 7.168, 19.329], [9.657, 5.738, 17.062], [4.429, 0.05, 16.293], [6.923, 3.252, 15.929], [1.555, 7.186, 20.218], [3.189, 1.633, 14.731], [7.586, 1.546, 15.337], [6.278, 0.309, 14.931], [6.654, 8.953, 13.806], [6.735, 0.037, 20.182], [9.728, 3.817, 11.891], [8.368, 3.968, 17.596], [8.05, 2.09, 18.962]]}, "structure_after_r2SCAN": {"cell_angstrom": [10.5, 10.5, 29.0], "elements": "O O Si Si O O O O O Si O O O Si Si Si O O Si O Si O O Si O Si O Si O O O O O O O Si Si O Si O Si Si Si O O O Si Si O Si O O O O Si O O Si O O O O O O Si O O O O O Si O Hf O O O O Hf Hf Hf O O O O O Hf O Hf O Hf O O O O Hf Hf O O Hf O O O Hf Hf Hf O O O O Hf O O Hf O O Hf Hf O O O O O O O O Hf O Hf O O O O Hf O O O Hf Hf O Hf O O Hf O O O O O O Ce Ce Ga O Ce O O Ce O O O Ga O Ce O O Ce O", "tags": "01011100010100111110101100111011011000000010000101000001101110110101001122121222111121212111222212121112122211222112112212211112111212212221121211111111111111111111111", "positions_angstrom": [[4.548, 9.423, 6.181], [9.874, 3.559, 9.242], [1.286, 8.733, 8.79], [0.655, 0.908, 9.774], [2.612, 9.387, 12.222], [3.861, 0.375, 10.387], [8.358, 1.677, 8.351], [8.595, 7.397, 7.644], [8.01, 4.345, 7.456], [4.68, 6.732, 10.117], [7.079, 8.586, 5.691], [9.646, 0.656, 10.368], [4.397, 6.359, 8.568], [4.321, 5.8, 7.071], [7.566, 5.842, 10.847], [3.96, 9.513, 11.343], [8.894, 8.717, 9.851], [2.677, 3.946, 15.248], [0.374, 3.59, 10.56], [0.946, 1.65, 8.333], [9.342, 7.377, 9.07], [2.76, 8.645, 8.102], [6.002, 1.518, 9.609], [6.535, 4.306, 14.578], [8.089, 6.135, 5.465], [7.242, 4.876, 6.112], [6.272, 6.74, 10.42], [4.355, 1.74, 9.674], [5.442, 8.578, 14.946], [6.336, 0.711, 5.209], [7.201, 4.257, 10.811], [4.066, 8.195, 10.382], [6.229, 2.314, 7.248], [8.161, 6.456, 12.239], [6.189, 5.778, 15.033], [0.662, 1.818, 6.722], [0.393, 9.435, 6.115], [3.767, 2.085, 8.183], [6.037, 2.273, 5.651], [2.039, 2.406, 6.146], [8.977, 3.139, 7.92], [6.831, 1.205, 8.249], [1.845, 8.409, 16.145], [0.237, 0.528, 5.816], [6.647, 10.227, 7.628], [4.456, 2.57, 5.51], [3.451, 2.866, 6.765], [8.908, 9.831, 11.022], [1.895, 8.942, 5.673], [3.159, 4.247, 11.195], [9.952, 2.892, 6.637], [6.951, 3.549, 5.139], [3.434, 4.455, 7.048], [9.718, 8.455, 5.522], [8.378, 7.651, 6.057], [4.047, 3.066, 10.516], [1.094, 2.108, 10.767], [3.227, 8.516, 6.528], [9.58, 9.196, 12.351], [1.696, 4.529, 10.492], [5.236, 9.453, 12.318], [3.613, 6.975, 6.201], [5.208, 3.571, 13.992], [3.971, 5.635, 11.074], [6.135, 9.835, 6.13], [8.8, 6.068, 9.798], [0.512, 7.299, 8.966], [7.514, 10.454, 11.496], [0.296, 9.447, 7.728], [5.799, 5.492, 6.505], [3.61, 3.23, 14.102], [1.309, 9.906, 9.924], [2.168, 0.234, 21.941], [6.003, 8.988, 21.462], [9.972, 9.386, 17.565], [0.8, 0.238, 23.414], [4.768, 8.64, 17.466], [10.005, 1.984, 23.042], [2.167, 7.234, 21.94], [10.005, 8.982, 23.044], [7.98, 7.858, 15.373], [9.898, 4.139, 19.238], [4.697, 0.395, 19.368], [4.676, 7.308, 19.714], [6.048, 7.237, 23.42], [9.164, 7.629, 17.045], [8.86, 0.234, 23.47], [6.172, 5.754, 19.308], [3.28, 1.984, 21.658], [0.672, 5.711, 19.275], [10.866, 8.089, 15.548], [2.677, 7.025, 15.933], [0.801, 7.237, 23.415], [8.86, 3.735, 23.468], [4.752, 8.983, 23.045], [7.417, 7.234, 21.946], [7.185, 7.325, 19.876], [0.753, 5.49, 21.457], [3.084, 1.767, 18.991], [8.528, 1.984, 21.658], [0.588, 0.812, 14.046], [9.84, 0.228, 19.603], [6.17, 7.286, 16.365], [2.168, 3.734, 21.941], [5.827, 9.06, 19.328], [8.859, 7.233, 23.471], [6.048, 0.236, 23.419], [8.529, 5.485, 21.657], [7.353, 8.798, 17.733], [6.212, 1.964, 19.233], [8.531, 8.984, 21.658], [6.049, 3.736, 23.42], [4.752, 5.484, 23.046], [2.076, 5.494, 17.876], [1.885, 3.379, 19.84], [4.753, 1.983, 23.047], [8.443, 0.156, 17.981], [5.04, 5.989, 17.593], [0.753, 8.989, 21.458], [6.002, 5.489, 21.463], [1.058, 1.782, 17.965], [0.8, 3.736, 23.413], [3.607, 3.735, 23.468], [1.991, 8.678, 17.744], [3.336, 1.306, 17.033], [10.488, 2.177, 19.574], [7.034, 3.919, 19.678], [7.417, 0.233, 21.947], [4.61, 3.034, 18.935], [7.619, 6.043, 17.566], [2.947, 3.794, 12.718], [3.608, 0.234, 23.469], [3.377, 7.076, 18.194], [0.753, 1.989, 21.456], [3.281, 8.985, 21.654], [1.987, 0.208, 19.864], [10.004, 5.484, 23.043], [7.416, 3.735, 21.946], [6.001, 1.99, 21.462], [1.244, 5.338, 15.762], [7.734, 4.204, 13.479], [3.607, 7.234, 23.468], [0.641, 9.153, 19.316], [3.28, 5.485, 21.656], [10.639, 3.578, 16.084], [9.108, 1.063, 16.26], [6.436, 0.975, 17.343], [2.414, 9.703, 15.352], [8.486, 1.733, 13.438], [0.944, 9.438, 13.503], [1.379, 1.767, 15.813], [9.275, 5.222, 13.084], [10.67, 5.625, 14.115], [7.88, 2.425, 11.74], [10.041, 7.367, 19.085], [10.176, 5.838, 17.057], [4.747, 0.094, 16.014], [7.164, 3.316, 15.764], [2.007, 7.259, 19.837], [3.453, 1.66, 14.422], [7.799, 1.604, 15.179], [6.518, 0.401, 14.623], [6.935, 9.028, 13.503], [7.212, 0.113, 19.795], [9.872, 3.898, 11.797], [8.76, 4.037, 17.373], [8.511, 2.163, 18.594]]}, "run_times": ["melt and quench of 2 cells with the learned potential PET-MAD, 64 runs (167 atoms): 2,063 to 5,001 s each on 4 vCPUs (AMD EPYC, Intel Xeon).", "r²SCAN relaxation, 128 runs (167 atoms): 434 to 13,799 s each on 16 vCPUs (AMD EPYC, Intel Xeon).", "HSE06 single point, 4 runs (167 atoms): 563 to 1,136 s each on 16 vCPUs (AMD EPYC, Intel Xeon)."]}